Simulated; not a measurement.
{"material": "amorphous Zr₂Al₂O₇", "defect": "interstitial N", "method": "These results are calculated by density functional theory, in the hybrid HSE06 unless a key names another functional. The film is modelled by 6 periodic cells, with no surface, which were chosen from 8 for a low energy and a wide gap. First the learned potential PET-MAD-S 1.6 quenched them from the melt at about 60 K/ps, with springs to keep hot anions from pairing. r²SCAN then aged each by keeping whichever of over 100 local disturbances lowered it, and r²SCAN+rVV10 relaxed it to zero stress. Plain r²SCAN then relaxed its atoms once more. Each site is a random hollow of a cell. The film only relaxes about the defect, and isn't melted or annealed with it, so an impurity that was there during growth may be bonded otherwise. The search can move the defect by a bond or more, and to another place at each charge. Our plane-wave PAW DFT code relaxed each charge at fixed volume and spin, first in r²SCAN (500 eV) from distorted starts and from the neighbouring charges' structures, and then in HSE06 (450 eV) from the best of those, at Γ. Spin–orbit coupling and zero-point motion are left out. Charged cells have Kumagai and Oba's correction, and vertical levels that of Gake et al., both in our own code, with the film's dielectric constants from perturbation theory in r²SCAN, at Γ in one to three of its cells.", "known_error": "In our tests, mostly on vacancies, H and main-group guests in oxides and nitrides, a site's thermodynamic level in HSE06 moved by 0.05 eV in VASP at the same structures (root mean square), by 0.2 in a cell four times as large, and by 0.2 with 60% more starts, which moved a mean of six sites by 0.1. Most hardly moved, and a few by 1 eV or more. Those starts moved HSE06's vertical levels by 0.4 eV, and formation energies in both HSE06 and r²SCAN by 0.2, apart from two sites in Si₃N₄. Where we compared them, HSE06's gaps of such cells lay from about 1.5 eV under measured ones (SiO₂ and AlN) to about 1 over (Nb₂O₅), so whether a level near an edge is in a real film's gap isn't settled.", "check_against_measurements": "In HSE06, eleven vertical levels in amorphous oxides were 0.9 eV from measured absorption, photoemission and detrapping energies (root mean square), which misses our bar of 0.6, though an absorption also has the attraction that these leave out. The error in a change was 1.2 eV, against 2.1 for predicting none. HSE06's thermodynamic levels in two silicate glasses failed against redox potentials in melts: under 80% of pairs were in order, and changes were worse than predicting none. A melt compensates each charge and these cells don't, and the errors follow the defect's charge, by about 1 eV for each unit.", "definitions": "A level is the Fermi level at which two relaxed charges are equal in energy, whatever barrier lies between them. A vertical level keeps the atoms of its first charge, and has no attraction between electron and hole. Each method's edges are its own highest filled and lowest empty levels of the same cell with nothing added. They can be tail states, and they and the film's own traps can lie on the miscoordinated atoms that a fast quench leaves. U is the level at which a charge gains an electron less that at which it loses one. It is given only at sites where every carrier is on or beside the defect, so its mean needn't be the difference of the mean levels. A carrier counts as spread if under about half of it lies in a sphere of 15 atoms' volume. So small a cell can't hold a shallow, hydrogen-like state. A state with no unpaired electron is spin-restricted. Each method has its own state of each charge, which is the lowest that it found, except that one with a spread carrier has to be 0.7 eV lower to count, and one with a carrier trapped elsewhere 0.5 eV. Charges that weren't tried can be lower, as the film itself can trap further carriers. A bond is any contact within 0.45 Å of the covalent radii's sum that no third atom bridges at over 80°. Formation energies have the Fermi level at the method's own valence edge, and exchange atoms with N₂ molecules. They leave out what the glass itself gained, where undoing the defect shows a gain. An atom's spin or share is that in its Voronoi cell.", "charges_tried": ["+1", "0", "−1", "−2", "−3"], "site": "5 of 6", "place_angstrom": [2.29, 1.77, 8.6], "the_host_cells_atoms_by_number_of_bonds_in_r2scan": {"Al": {"4": 6, "5": 8, "6": 6}, "O": {"2": 1, "3": 45, "4": 22, "5": 2}, "Zr": {"5": 1, "6": 5, "7": 12, "8": 2}}, "structure_before_relaxing_made_from_the_r2scan_host": {"lattice_angstrom": [[10.869, -0.009, 0.049], [-0.009, 10.993, -0.006], [0.049, -0.006, 10.431]], "positions_angstrom": {"Al1": [4.54, 2.2, 2.85], "Al2": [7.23, 6.58, 1.4], "Al3": [8.77, 4.85, 7.53], "Al4": [7.01, 7.08, 8.87], "Al5": [2.07, 6.8, 0.19], "Al6": [7.71, 7.57, 6.02], "Al7": [2.4, 2.73, 5.15], "Al8": [10.61, 6.17, 1.85], "Al9": [3.78, 3.19, 8.09], "Al10": [0.81, 1.35, 6.95], "Al11": [2.2, 9.69, 9.17], "Al12": [6.32, 4.21, 2.94], "Al13": [1.89, 7.08, 7.37], "Al14": [0.9, 4.27, 7.18], "Al15": [6.48, 4.08, 9.86], "Al16": [10.73, 0.27, 9.33], "Al17": [2.63, 1.6, 0.32], "Al18": [9.0, 5.16, 4.29], "Al19": [6.86, 0.26, 3.56], "Al20": [4.09, 6.06, 8.89], "O21": [10.3, 10.08, 3.22], "O22": [1.22, 5.75, 6.29], "O23": [7.69, 0.36, 1.95], "O24": [5.91, 7.18, 5.48], "O25": [10.47, 1.78, 8.33], "O26": [1.42, 1.98, 3.73], "O27": [4.53, 3.98, 2.56], "O28": [4.63, 10.39, 7.67], "O29": [9.18, 8.86, 5.87], "O30": [0.25, 7.78, 7.9], "O31": [10.21, 2.39, 2.43], "O32": [8.55, 1.32, 4.14], "O33": [1.42, 8.1, 5.55], "O34": [4.32, 8.1, 2.23], "O35": [5.29, 10.44, 3.0], "O36": [7.63, 3.9, 8.44], "O37": [5.32, 7.36, 8.68], "O38": [1.88, 6.07, 2.02], "O39": [0.51, 9.73, 10.02], "O40": [10.82, 4.63, 1.04], "O41": [3.54, 6.63, 4.18], "O42": [6.42, 0.64, 5.35], "O43": [9.19, 2.91, 10.43], "O44": [3.74, 6.48, 6.97], "O45": [0.26, 7.19, 0.34], "O46": [8.87, 6.48, 2.0], "O47": [2.47, 8.55, 0.35], "O48": [7.41, 9.53, 4.18], "O49": [6.85, 8.86, 7.02], "O50": [2.08, 10.28, 2.38], "O51": [0.95, 1.31, 10.34], "O52": [6.52, 2.17, 9.91], "O53": [3.2, 10.86, 10.04], "O54": [3.78, 2.18, 9.52], "O55": [10.35, 4.6, 8.26], "O56": [3.42, 3.81, 6.41], "O57": [3.84, 1.22, 1.6], "O58": [3.95, 1.98, 4.45], "O59": [6.32, 2.14, 3.16], "O60": [8.75, 4.31, 5.85], "O61": [2.49, 1.23, 6.31], "O62": [0.74, 2.95, 6.05], "O63": [5.01, 1.94, 7.36], "O64": [8.09, 3.92, 3.42], "O65": [10.67, 5.2, 3.64], "O66": [2.02, 3.2, 0.94], "O67": [2.32, 4.39, 4.16], "O68": [6.96, 5.92, 10.2], "O69": [0.12, 7.64, 2.97], "O70": [9.61, 9.98, 8.11], "O71": [7.2, 0.06, 8.56], "O72": [9.12, 0.4, 10.19], "O73": [4.91, 4.48, 8.81], "O74": [3.83, 6.16, 0.27], "O75": [8.26, 1.65, 6.8], "O76": [1.89, 3.52, 8.45], "O77": [9.44, 9.06, 1.13], "O78": [2.25, 6.23, 8.94], "O79": [1.17, 10.76, 7.96], "O80": [8.04, 6.51, 7.5], "O81": [5.61, 10.26, 0.19], "O82": [6.89, 3.91, 1.23], "O83": [6.0, 4.2, 4.88], "O84": [10.73, 0.31, 5.83], "O85": [6.07, 6.02, 2.65], "O86": [2.76, 8.61, 7.89], "O87": [4.41, 9.47, 5.24], "O88": [7.09, 8.33, 1.95], "O89": [8.47, 6.82, 4.56], "O90": [7.97, 8.31, 9.63], "Zr91": [5.14, 0.71, 9.17], "Zr92": [10.55, 0.92, 3.88], "Zr93": [4.37, 0.57, 5.95], "Zr94": [3.9, 10.02, 1.46], "Zr95": [7.96, 10.5, 6.7], "Zr96": [8.28, 1.89, 8.83], "Zr97": [4.37, 5.26, 5.45], "Zr98": [0.68, 9.19, 1.63], "Zr99": [0.15, 9.37, 6.51], "Zr100": [9.99, 8.29, 9.5], "Zr101": [1.05, 3.66, 2.59], "Zr102": [7.61, 10.09, 0.36], "Zr103": [0.35, 3.29, 9.92], "Zr104": [8.88, 8.44, 3.13], "Zr105": [4.71, 8.46, 6.99], "Zr106": [7.42, 2.65, 5.23], "Zr107": [8.27, 2.4, 1.75], "Zr108": [3.98, 5.94, 2.19], "Zr109": [5.53, 8.5, 3.76], "Zr110": [1.43, 6.46, 4.34], "N111": [2.29, 1.77, 8.6]}}, "gap_in_hse06_ev": 4.98, "gap_in_r2scan_ev": 3.8, "levels": [{"charges": "+1/0", "above_valence_edge_in_hse06_ev": 2.48, "below_conduction_edge_in_hse06_ev": 2.49, "above_valence_edge_in_r2scan_ev": 1.59}, {"charges": "0/−1", "above_valence_edge_in_hse06_ev": 2.55, "below_conduction_edge_in_hse06_ev": 2.43, "above_valence_edge_in_r2scan_ev": 1.71}, {"charges": "−1/−2", "above_valence_edge_in_hse06_ev": 3.11, "below_conduction_edge_in_hse06_ev": 1.87, "above_valence_edge_in_r2scan_ev": 2.22}, {"charges": "−2/−3", "above_valence_edge_in_hse06_ev": 2.99, "below_conduction_edge_in_hse06_ev": 1.99, "above_valence_edge_in_r2scan_ev": 2.25}, {"charges": "−1/−3", "above_valence_edge_in_hse06_ev": 3.05, "below_conduction_edge_in_hse06_ev": 1.93, "above_valence_edge_in_r2scan_ev": 2.23}], "vertical_levels": [{"from_charge": "+1", "to_charge": "0", "above_valence_edge_in_hse06_ev": 4.33, "below_conduction_edge_in_hse06_ev": 0.65}, {"from_charge": "0", "to_charge": "+1", "above_valence_edge_in_hse06_ev": 0.33, "below_conduction_edge_in_hse06_ev": 4.64}, {"from_charge": "0", "to_charge": "−1", "above_valence_edge_in_hse06_ev": 4.86, "below_conduction_edge_in_hse06_ev": 0.11}, {"from_charge": "−1", "to_charge": "0", "above_valence_edge_in_hse06_ev": 0.57, "below_conduction_edge_in_hse06_ev": 4.41}, {"from_charge": "−2", "to_charge": "−1", "above_valence_edge_in_hse06_ev": 0.35, "below_conduction_edge_in_hse06_ev": 4.63}, {"from_charge": "−2", "to_charge": "−3", "above_valence_edge_in_hse06_ev": 4.32, "below_conduction_edge_in_hse06_ev": 0.66}, {"from_charge": "−3", "to_charge": "−2", "above_valence_edge_in_hse06_ev": 1.71, "below_conduction_edge_in_hse06_ev": 3.27}], "u_by_charge_in_hse06_ev": {"0": 0.07, "−1": 0.56, "−2": -0.12}, "states_in_hse06": [{"charge": "+1", "unpaired_electrons": 2, "carriers": "on or beside the defect", "lowest_of_the_charges_tried_at_fermi_levels": "below 2.48 eV", "formation_energy_in_hse06_ev": 1.73, "formation_energy_in_r2scan_ev": 2.43, "correction_included_in_hse06_ev": 0.21, "bonds_of_the_added_N": "O at 1.22, Al at 2.10, Zr at 2.47 Å", "new_bonds_between_anions": ["O54–N111 at 1.22 Å"], "atoms_with_most_spin": [{"atom": "N111", "spin": 1.17}, {"atom": "O54", "spin": 0.56, "from_the_added_atom_angstrom": 1.2, "bonds": "N at 1.22, Al at 1.93 Å"}], "other_minima": [{"uncorrected_energy_over_this_in_hse06_ev": 0.29, "unpaired_electrons": 0}, {"uncorrected_energy_over_this_in_hse06_ev": 0.38, "unpaired_electrons": 0}], "unpaired_electrons_tried_in_either_method": [0, 2], "starts": {"HSE06": 3, "r²SCAN": 33}, "largest_force_ev_per_angstrom": 0.04, "relaxed_positions_of_atoms_that_moved_over_0.15_angstrom": {"Al7": [2.33, 2.69, 5.01], "Al9": [3.64, 3.33, 7.82], "Al15": [6.76, 4.03, 10.1], "Al17": [2.3, 1.21, 0.79], "O41": [3.57, 6.34, 4.24], "O44": [3.61, 6.78, 6.86], "O50": [1.98, 10.7, 1.87], "O51": [0.78, 1.23, 10.34], "O52": [6.67, 2.08, 10.1], "O53": [3.21, 11.1, 9.92], "O54": [4.86, 3.81, 10.34], "O56": [3.29, 3.8, 6.13], "O57": [3.99, 1.23, 1.52], "O63": [4.73, 1.94, 7.51], "O66": [1.94, 2.98, 0.98], "O67": [2.07, 4.28, 4.0], "O71": [7.07, 0.18, 8.41], "O72": [9.04, 0.29, 10.13], "O73": [4.69, 4.79, 7.93], "O82": [7.08, 3.98, 1.39], "Zr97": [4.57, 5.33, 5.78], "Zr101": [0.9, 3.6, 2.56], "N111": [4.21, 2.94, 9.8]}}, {"charge": "0", "unpaired_electrons": 1, "carriers": "on or beside the defect", "lowest_of_the_charges_tried_at_fermi_levels": "above 2.48 eV and below 2.55 eV", "formation_energy_in_hse06_ev": 4.21, "formation_energy_in_r2scan_ev": 4.01, "bonds_of_the_added_N": "O at 1.35, Al at 1.94, Zr at 2.28 Å", "new_bonds_between_anions": ["O54–N111 at 1.35 Å"], "atoms_with_most_spin": [{"atom": "N111", "spin": 0.72}, {"atom": "O54", "spin": 0.17, "from_the_added_atom_angstrom": 1.4, "bonds": "N at 1.35, Al at 1.84, Al at 2.06 Å"}], "other_minima": [{"uncorrected_energy_over_this_in_hse06_ev": 0.19, "unpaired_electrons": 1}], "unpaired_electrons_tried_in_either_method": [1, 3], "starts": {"HSE06": 2, "r²SCAN": 35}, "largest_force_ev_per_angstrom": 0.019, "relaxed_positions_of_atoms_that_moved_over_0.15_angstrom": {"Al1": [4.69, 2.06, 2.82], "Al5": [2.24, 6.94, 0.26], "Al7": [2.41, 2.68, 4.93], "Al9": [3.65, 3.32, 7.74], "Al11": [2.21, 9.86, 9.15], "Al14": [0.83, 4.25, 7.02], "Al15": [6.76, 4.03, 10.13], "Al17": [2.32, 1.26, 0.77], "Al20": [4.27, 5.83, 9.21], "O23": [7.72, 0.21, 1.97], "O27": [4.7, 3.79, 2.51], "O31": [10.12, 2.26, 2.41], "O32": [8.54, 1.14, 4.24], "O33": [1.26, 8.22, 5.33], "O34": [4.11, 8.27, 2.43], "O41": [3.58, 6.4, 4.2], "O44": [3.52, 6.9, 6.63], "O47": [2.55, 8.72, 0.33], "O50": [1.96, 10.75, 1.85], "O52": [6.75, 2.09, 10.19], "O53": [3.2, 11.16, 9.9], "O54": [4.93, 4.07, 10.03], "O56": [3.29, 3.82, 6.04], "O57": [4.02, 1.22, 1.47], "O58": [3.95, 1.8, 4.34], "O59": [6.45, 2.05, 3.16], "O62": [0.67, 2.93, 5.88], "O63": [4.82, 1.94, 7.42], "O64": [8.18, 3.86, 3.56], "O66": [1.98, 3.04, 0.95], "O67": [2.31, 4.28, 3.74], "O73": [4.66, 4.86, 7.75], "O74": [3.93, 6.27, 0.49], "O76": [1.86, 3.42, 8.25], "O78": [2.46, 6.22, 9.03], "O82": [7.18, 3.98, 1.39], "Zr91": [5.15, 0.87, 9.24], "Zr97": [4.62, 5.38, 5.79], "Zr101": [0.89, 3.61, 2.53], "Zr107": [8.27, 2.24, 1.63], "Zr108": [3.85, 5.57, 2.37], "N111": [4.32, 2.98, 9.52]}}, {"charge": "−1", "unpaired_electrons": 0, "carriers": "on or beside the defect", "lowest_of_the_charges_tried_at_fermi_levels": "above 2.55 eV and below 3.05 eV", "formation_energy_in_hse06_ev": 6.76, "formation_energy_in_r2scan_ev": 5.72, "correction_included_in_hse06_ev": -0.03, "bonds_of_the_added_N": "O at 1.49, Al at 1.93, Al at 1.94, Zr at 2.21 Å", "new_bonds_between_anions": ["O54–N111 at 1.49 Å"], "unpaired_electrons_tried_in_either_method": [0, 2], "starts": {"HSE06": 1, "r²SCAN": 37}, "largest_force_ev_per_angstrom": 0.04, "relaxed_positions_of_atoms_that_moved_over_0.15_angstrom": {"Al1": [4.68, 1.99, 2.85], "Al5": [2.25, 6.97, 0.26], "Al7": [2.39, 2.68, 4.94], "Al9": [3.7, 3.23, 7.73], "Al11": [2.23, 9.87, 9.18], "Al14": [0.83, 4.25, 6.99], "Al15": [6.62, 3.96, 10.09], "Al17": [2.77, 1.88, 0.26], "Al20": [4.23, 5.75, 9.22], "O23": [7.71, 0.21, 1.95], "O27": [4.69, 3.72, 2.54], "O29": [9.15, 8.9, 6.02], "O31": [10.12, 2.23, 2.38], "O32": [8.56, 1.13, 4.25], "O33": [1.24, 8.21, 5.35], "O34": [4.15, 8.28, 2.37], "O37": [5.25, 7.2, 8.65], "O38": [1.86, 6.27, 2.03], "O41": [3.58, 6.36, 4.17], "O43": [9.28, 3.01, 10.33], "O44": [3.5, 6.86, 6.62], "O45": [0.37, 7.31, 0.33], "O47": [2.59, 8.74, 0.25], "O51": [1.03, 1.52, 10.27], "O52": [6.75, 2.06, 10.13], "O53": [3.25, 11.18, 9.87], "O54": [4.78, 3.95, 10.07], "O56": [3.28, 3.81, 6.04], "O58": [3.93, 1.79, 4.37], "O59": [6.45, 2.03, 3.18], "O62": [0.67, 2.92, 5.89], "O64": [8.16, 3.85, 3.53], "O66": [2.07, 3.42, 0.92], "O67": [2.27, 4.29, 3.74], "O70": [9.64, 10.01, 8.26], "O72": [9.14, 0.56, 10.3], "O73": [4.67, 4.8, 7.76], "O74": [3.91, 6.25, 0.49], "O76": [1.87, 3.5, 8.24], "O78": [2.44, 6.22, 9.03], "O82": [7.13, 3.91, 1.35], "O85": [5.97, 5.9, 2.65], "O86": [2.65, 8.72, 7.91], "Zr97": [4.61, 5.36, 5.79], "Zr101": [0.87, 3.59, 2.51], "Zr103": [0.38, 3.43, 9.81], "Zr107": [8.3, 2.21, 1.55], "Zr108": [3.8, 5.48, 2.34], "N111": [4.13, 2.72, 9.55]}}, {"charge": "−2", "unpaired_electrons": 1, "carriers": "on or beside the defect", "formation_energy_in_hse06_ev": 9.87, "formation_energy_in_r2scan_ev": 7.94, "correction_included_in_hse06_ev": -0.05, "bonds_of_the_added_N": "Al at 1.82, Al at 1.87, Zr at 2.16 Å", "atoms_with_most_spin": [{"atom": "N111", "spin": 0.85}], "unpaired_electrons_tried_in_either_method": [1], "starts": {"HSE06": 1, "r²SCAN": 33}, "largest_force_ev_per_angstrom": 0.026, "relaxed_positions_of_atoms_that_moved_over_0.15_angstrom": {"Al6": [7.36, 7.31, 5.97], "Al9": [4.36, 3.09, 7.74], "Al10": [1.02, 1.53, 7.15], "Al16": [10.85, 0.36, 9.5], "Al17": [2.73, 1.71, 0.21], "Al19": [6.93, 0.46, 3.32], "O21": [10.83, 10.67, 2.8], "O23": [8.15, -0.8, 2.97], "O24": [5.65, 6.97, 5.56], "O26": [1.49, 2.14, 3.72], "O29": [9.5, 9.49, 5.23], "O30": [0.28, 7.97, 8.0], "O31": [10.3, 2.63, 2.53], "O32": [8.49, 1.55, 3.96], "O34": [4.46, 7.99, 2.01], "O35": [5.43, 10.33, 2.94], "O36": [7.74, 3.76, 8.44], "O39": [0.59, 9.82, 10.15], "O41": [3.52, 6.79, 4.07], "O42": [6.52, 0.42, 5.14], "O43": [9.21, 2.64, 10.44], "O46": [8.85, 6.41, 2.14], "O48": [7.2, 8.73, 4.77], "O49": [6.84, 8.61, 7.22], "O50": [2.43, 9.83, 2.58], "O52": [7.44, 0.91, 11.95], "O54": [6.41, 2.17, 9.66], "O59": [6.21, 2.24, 3.26], "O61": [2.73, 1.36, 6.47], "O63": [5.52, 2.13, 6.75], "O64": [7.99, 4.06, 3.44], "O67": [2.43, 4.53, 4.22], "O70": [9.43, 9.75, 7.75], "O71": [7.13, 0.06, 8.3], "O72": [9.18, -0.09, 10.02], "O73": [5.03, 4.48, 8.69], "O74": [3.7, 6.01, 0.19], "O75": [8.34, 1.46, 6.66], "O76": [1.59, 3.22, 8.4], "O77": [9.52, 8.93, 1.3], "O78": [2.14, 6.14, 8.87], "O80": [7.88, 6.37, 7.49], "O81": [5.76, 10.1, 0.19], "O84": [11.18, 0.47, 5.83], "O88": [7.08, 8.18, 2.08], "O89": [8.62, 6.72, 4.84], "O90": [7.97, 8.29, 9.79], "Zr91": [5.34, 0.47, 9.23], "Zr92": [10.58, 1.13, 3.99], "Zr93": [4.45, 0.52, 5.79], "Zr94": [3.98, 9.92, 1.38], "Zr95": [7.87, 10.3, 6.47], "Zr96": [8.27, 1.69, 8.73], "Zr99": [0.17, 9.55, 6.49], "Zr100": [9.91, 8.58, 9.56], "Zr102": [7.74, 9.97, 0.93], "Zr104": [8.84, 8.38, 3.38], "Zr106": [7.23, 2.58, 5.34], "Zr107": [8.35, 2.62, 1.86], "N111": [3.89, 2.07, 9.17]}}, {"charge": "−3", "unpaired_electrons": 0, "lowest_of_the_charges_tried_at_fermi_levels": "above 3.05 eV", "formation_energy_in_hse06_ev": 12.86, "formation_energy_in_r2scan_ev": 10.19, "correction_included_in_hse06_ev": 0.28, "bonds_of_the_added_N": "Al at 1.76, Al at 1.80, Zr at 1.99 Å", "unpaired_electrons_tried_in_either_method": [0], "starts": {"HSE06": 1, "r²SCAN": 17}, "largest_force_ev_per_angstrom": 0.038, "relaxed_positions_of_atoms_that_moved_over_0.15_angstrom": {"Al6": [7.36, 7.3, 5.94], "Al9": [4.36, 3.07, 7.82], "Al10": [0.97, 1.38, 7.05], "Al16": [10.89, 0.36, 9.49], "Al17": [2.8, 1.7, 0.14], "Al19": [6.95, 0.44, 3.3], "O21": [10.86, 10.65, 2.71], "O23": [8.17, -0.81, 2.94], "O24": [5.65, 6.94, 5.54], "O26": [1.4, 2.14, 3.82], "O28": [4.71, 10.43, 7.52], "O29": [9.5, 9.42, 5.19], "O30": [0.27, 7.95, 7.97], "O31": [10.3, 2.56, 2.47], "O32": [8.47, 1.53, 3.94], "O34": [4.48, 7.96, 1.99], "O35": [5.46, 10.3, 2.93], "O36": [7.72, 3.75, 8.38], "O39": [0.61, 9.8, 10.14], "O41": [3.52, 6.75, 4.07], "O42": [6.53, 0.4, 5.13], "O43": [9.21, 2.66, 10.41], "O46": [8.86, 6.38, 2.13], "O48": [7.19, 8.7, 4.72], "O49": [6.84, 8.59, 7.19], "O50": [2.46, 9.75, 2.58], "O51": [1.07, 1.38, 10.4], "O52": [7.46, 0.89, 11.94], "O54": [6.54, 2.16, 9.68], "O59": [6.2, 2.22, 3.25], "O60": [8.71, 4.16, 5.84], "O61": [2.66, 1.24, 6.38], "O62": [0.87, 2.99, 6.2], "O63": [5.52, 2.11, 6.75], "O67": [2.42, 4.49, 4.25], "O70": [9.41, 9.71, 7.72], "O71": [7.14, 0.07, 8.27], "O72": [9.21, -0.09, 9.99], "O73": [5.07, 4.51, 8.67], "O74": [3.7, 5.95, 0.19], "O75": [8.37, 1.46, 6.64], "O76": [1.7, 3.65, 8.64], "O77": [9.52, 8.9, 1.25], "O80": [7.87, 6.37, 7.46], "O81": [5.77, 10.12, 0.18], "O84": [11.08, 0.41, 5.78], "O88": [7.09, 8.16, 2.03], "O89": [8.61, 6.7, 4.81], "Zr91": [5.27, 0.56, 9.2], "Zr93": [4.44, 0.5, 5.79], "Zr94": [4.01, 9.91, 1.36], "Zr95": [7.84, 10.31, 6.49], "Zr96": [8.29, 1.69, 8.72], "Zr98": [0.83, 9.15, 1.7], "Zr100": [9.92, 8.57, 9.54], "Zr102": [7.72, 9.96, 0.89], "Zr104": [8.83, 8.36, 3.35], "Zr106": [7.22, 2.56, 5.35], "Zr107": [8.34, 2.61, 1.8], "Zr109": [5.42, 8.37, 3.75], "N111": [3.88, 1.98, 9.12]}}]}